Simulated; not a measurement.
{"formula": "NiFeSe2", "space_group": "P-4m2", "property": "plasma frequency and Fermi velocity", "method": {"name": "r²SCAN+rVV10", "program": "The DFT code and BoltzTraP2 26.3.1", "known_error": "In our tests on 28 metals, its plasma frequencies missed the measured ones by 13% in the median and were mostly too high, most of all in the magnets Fe and FeSn, at 1.7 and 2.6 times the measured."}, "notes": ["BoltzTraP2 interpolated the bands from 523 irreducible k-points. The sums over the Fermi surface are at 300 K, without spin–orbit coupling. The plasma frequency is Drude's, unscreened. All electrons are taken to have one mean free path λ, which isn't calculated. Correlations that make electrons heavier are left out.", "These are the figures of the magnetic order that is given, and can change much with that order.", "The remaining notes are on the crystal's structure and ground state.", "Without a U, r²SCAN+rVV10 can turn an insulating sulfide or selenide with moments into a metal, as r²SCAN did GaV₄S₈ in our tests, though most such metals had no gap in HSE06 either.", "r²SCAN+rVV10 can give a metal moments that are too large, or that the real one lacks, and can choose the wrong order."], "caution": "The crystal's structure or ground state is in some doubt; see the notes after the results.", "values": {"plasma_frequency_eV": 1.72, "rms_fermi_velocity_1e5_m_per_s": 1.68, "resistivity_times_mean_free_path_1e-16_ohm_m2": 31.8, "lowest_plasma_frequency_eV": 0.6, "highest_plasma_frequency_eV": 2.06, "resistivity_times_mean_free_path_along_best_axis_1e-16_ohm_m2": 22.5, "resistivity_times_mean_free_path_along_worst_axis_1e-16_ohm_m2": 188}, "structure": {"cell": {"a": 3.73, "c": 5.526}, "sites": [["Ni", "1a", 0, 0, 0], ["Fe", "1b", 0.5, 0.5, 0], ["Se", "2g", 0, 0.5, 0.2671]], "relaxed_in": "r²SCAN+rVV10", "starting_structure": "a calculated one from the Alexandria database"}, "ground_state": {"method": "r²SCAN+rVV10", "program": "dft", "energy_above_hull_meV_per_atom": 31, "magnetic_order": "antiferromagnetic"}, "notes_on_the_results": {"notes": ["The plasma frequency is 2.06 eV in the ab plane and 0.60 along c, with a root mean square of 1.72. On their own k-mesh, these sums have 0.77 states per eV and atom at the Fermi level.", "The resistivity times λ is 22.5 × 10⁻¹⁶ Ω m² in the ab plane and 188 along c, with a harmonic mean of 31.8.", "The remaining notes are on the crystal's structure and ground state.", "The crystal's relaxation began in space group Pm with 4 atoms in the primitive cell, and ended within 0.03 Å of the higher symmetry of space group P-4m2.", "In its magnetic order, a distortion shifts atoms by up to 0.02 Å, which is averaged out in the structure that is given."]}, "run_times": {"this_property": ["r²SCAN+rVV10 single point with band energies, 6 runs (16 atoms, 864 k-points, spin-polarised): from 2.3 min (bands at 86 k-points) to 3.9 min (bands at 320 k-points) on 16 vCPUs (AMD EPYC), summing to 18 min.", "BoltzTraP2, band interpolation and Boltzmann transport, 3 runs (16 atoms, 12 bands): from 3 s (86 irreducible k-points) to 5 s (523 irreducible k-points) on 4 vCPUs (AMD EPYC), summing to 11 s.", "Together these used 4.8 vCPU-hours."]}}